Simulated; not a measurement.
{"formula": "Gd2RuOsP2O2", "space_group": "P-4m2", "property": "altermagnetism and spin splitting", "method": {"name": "r²SCAN", "program": "The DFT code and BoltzTraP2 26.3.1", "known_error": "Its classing of a given order agreed with a second analysis for all 137 antiferromagnets in our tests, and r²SCAN overstated the largest splitting by 40% in the one metal that we set against photoemission (Yang et al., arXiv:2405.12575)."}, "notes": ["These values belong to the calculated collinear order, which may well not be the real one, and another order would have others.", "In the calculated order, spins are opposed in all of the Gd–Gd pairs at 3.58 Å and in none at 3.99 Å. The real crystal's pattern can be another.", "The remaining notes are on the crystal's structure and ground state.", "r²SCAN can choose the wrong magnetic order in a metal."], "structure": {"cell": {"a": 3.986, "c": 8.051}, "sites": [["Gd", "2g", 0, 0.5, 0.3625], ["Ru", "1a", 0, 0, 0], ["Os", "1b", 0.5, 0.5, 0], ["P", "2g", 0, 0.5, 0.8516], ["O", "1c", 0.5, 0.5, 0.5], ["O", "1d", 0, 0, 0.5]], "relaxed_in": "r²SCAN", "starting_structure": "a calculated one from the Open Quantum Materials Database"}, "values": {"is_altermagnet": true, "largest_spin_moment_within_a_sphere_μB": 6.85, "wave_type": "d", "mean_splitting_in_the_top_1_eV_of_filled_states_eV": 0.003, "mean_splitting_in_the_bottom_1_eV_of_empty_states_eV": 0.009, "largest_splitting_in_those_filled_states_eV": 0.038, "largest_spin_polarisation_of_a_current_percent": null, "is_clearly_below_other_sorts_of_order": false, "best_other_order_less_best_altermagnet_meV_per_magnetic_atom": 0.7}, "ground_state": {"method": "r²SCAN", "program": "dft", "energy_above_hull_meV_per_atom": 0, "magnetic_order": "antiferromagnetic"}, "notes_on_the_results": {"notes": ["It is an altermagnet, of d-wave type. No translation or inversion takes one spin's atoms to the other's, but a fourfold rotoinversion does. So the two spins' bands are split, with a sign that changes across two surfaces through Γ. Of the orders that were searched, the best that isn't an altermagnet lies within 4 meV per Gd of it, which is too close to rank. That compares the best order of each sort on the structure and k-points of the search's rougher runs, and so leaves out what each gains by relaxing. The two oppose about the same shares of the near pairs of spins, so a list of orders by those shares may show them as one. An order that alternates from cell to cell is no altermagnet. For each of the 5 distinct ways to double the cell, the one that is most like this order was also run, with no atom moved from this order's own relaxed structure. The lowest of those, which alternates across the (001) planes, lies within 4 meV per Gd of it, which is too close to rank. The energy that is given for the best other order counts the lowest of the doubled cells too.", "The splittings leave out spin–orbit coupling, and are between each band and the same band of the other spin at its k-point. A mean splitting is over a mesh of 1,009 k-points that is skewed to keep off the planes where symmetry allows no splitting. The largest splitting found in the top 1 eV of the filled states is 0.038 eV, between −1.03 and −0.99 eV from the Fermi level, at R. Bands are paired in order of energy, which understates a splitting where they cross. By BoltzTraP2, at 300 K and with one relaxation time for both spins, a current is polarised by 0% at most, which is less than the k-mesh resolves."]}, "run_times": {"this_property": ["r²SCAN single point with band energies (8 atoms, 648 k-points, bands at 504 k-points, spin-polarised): 54 s on 16 vCPUs (Intel Xeon).", "BoltzTraP2, band interpolation and Boltzmann transport for one spin (8 atoms, 6 bands, 290 irreducible k-points): 3 s on 16 vCPUs (Intel Xeon).", "r²SCAN single point (8 atoms, 512 k-points, spin-polarised): 73 s on 4 vCPUs (Intel Xeon).", "r²SCAN single point, 5 runs (16 atoms, 256 k-points, spin-polarised): 24 s to 1.7 min each on 16 vCPUs (Intel Xeon), summing to 4.3 min.", "Together these used 90 vCPU-minutes."]}}